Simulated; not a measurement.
{"formula": "Mg2CdO3", "space_group": "P-3m1", "property": "point defect", "of": {"defect": "N on O's site", "site": ["O", "2d", "1/3", "2/3", 0.8055]}, "method": {"name": "HSE06 supercell at one k-point, with the atoms held where r²SCAN left them after a search in PBEsol, and corrected for its size", "program": "VASP 6.6.1, with our DFT code for the band gap and the permittivities, and pydefect 0.10.1 for the correction"}, "notes": ["Each charge's spin was chosen at a k-point that splits degenerate levels, and in PBEsol unless another came close there, so a higher one may be the true one. Only the nearest neighbours are listed, so longer bonds may be left out.", "The remaining notes are on the crystal's structure and ground state.", "The gap in r²SCAN is typically 20 to 30% too narrow, by our tests."], "caution": "Some of these results are doubtful; see the notes after them.", "values": {"host_band_gap_eV": 3.65, "stable_charges": [3, 1, 0, -1], "transition_levels": [{"charges": "+3/+1", "above_valence_band_eV": 0.47, "below_conduction_band_eV": 3.18}, {"charges": "+1/0", "above_valence_band_eV": 0.96, "below_conduction_band_eV": 2.68}, {"charges": "0/-1", "above_valence_band_eV": 1.79, "below_conduction_band_eV": 1.86}]}, "structure": {"cell": {"a": 3.08, "c": 7.702}, "sites": [["Mg", "2d", "1/3", "2/3", 0.344], ["Cd", "1a", 0, 0, 0], ["O", "1b", 0, 0, 0.5], ["O", "2d", "1/3", "2/3", 0.8055]], "relaxed_in": "r²SCAN", "starting_structure": "a calculated one from the Open Quantum Materials Database"}, "ground_state": {"method": "r²SCAN", "program": "our DFT code", "energy_above_hull_meV_per_atom": 53, "magnetic_order": "none"}, "notes_on_the_results": {"notes": ["Charges from +3 to −1 were calculated, in a supercell of 72 atoms whose images lie 9.9 Å apart. There, at one mean-value k-point, away from Γ, VASP relaxed 21 defect structures with PBEsol, and then, with r²SCAN, the best at each charge that the defect held. A relaxation stops, often at its first step in the second functional, once it is predicted to gain under 4 meV more in the first or 8 meV in the second, and that gain is counted. One that runs out of steps may have up to 50 meV left. The size correction (after Kumagai and Oba) uses a static permittivity of 12.3 to 13.3 by axis. Of two sites it is on the one that is lowest at a charge of −1, by 0.94 eV in PBEsol. Its other charges were started only there, and on another site its levels may differ.", "VASP then ran HSE06 on five of the defect's structures and on the perfect cell, with the atoms held. Those are the states that were stable in r²SCAN or might become so, and the hybrid hasn't tested any other charge. The valence-band top is the perfect cell's highest level, moved by r²SCAN's step from its k-point to the true top, and the gap of 3.6 eV is HSE06's by our DFT code.", "As the Fermi level rises through the gap, the defect's charge goes from +3 to +1, then 0, then −1. (+3/+1) lies 0.47 eV above the valence-band top and 3.18 eV below the conduction-band bottom. It takes more than one electron at once (negative U), and there the charge +2 lies 0.52 eV higher. (+1/0) lies 0.96 eV above the valence-band top and 2.68 eV below the conduction-band bottom. (0/−1) lies 1.79 eV above the valence-band top and 1.86 eV below the conduction-band bottom.", "Counting from the valence-band top, the study from r²SCAN's energies, in the same gap, has (+3/+2) at 0.21 eV; (+2/+1) at 0.49 eV; (+1/0) at 1.19 eV; (0/−1) at 1.97 eV.", "At a charge of −1, it has 3 Mg at 2.14 Å and 3 Cd at 2.23 Å, where O had 3 Mg at 2.12 Å and 3 Cd at 2.32 Å. At a charge of 0, with one unpaired electron and 69% of the atoms' spin on one N, it has 3 Mg at 2.17 to 2.25 Å and 3 Cd at 2.30 Å, where O had 3 Mg at 2.12 Å and 3 Cd at 2.32 Å. At a charge of +1, with two unpaired electrons and 65% of the atoms' spin on one N, it has 3 Mg at 2.30 Å and 3 Cd at 2.32 Å, where O had 3 Mg at 2.12 Å and 3 Cd at 2.32 Å. At a charge of +3, it has 1 O at 1.32 Å and 2 Mg at 1.99 Å, where O had 3 Mg at 2.12 Å and 3 Cd at 2.32 Å (of which 1 Mg is now 3.02 Å away and 3 Cd are now 3.03 to 3.93 Å away), and lies 1.8 Å off the site.", "At a charge of +3, HSE06 leaves a force of 1.5 eV/Å, net of any in the perfect cell, on an atom, so that state might gain up to some tenths of an eV by relaxing.", "In the study in r²SCAN, the last hole at a charge of +3 is bound hardly more deeply, if at all, than one that traps itself in the perfect crystal, which gains 0.39 eV with its self-interaction avoided. So it may belong or pass to the host, and that charge may not be stable. HSE06 often makes so wide a gap too narrow, by a few tenths of an eV or, in the widest, by over 2 eV, so levels may lie further from one edge or both than is given, and one just inside the true gap may be missed."], "on_the_method": {"known_error": "Only two deep acceptors' levels were checked, which were 0.06 and 0.13 eV deeper than measured."}}, "run_times": {"this_property": ["Our DFT code, r²SCAN single point (6 atoms, 144 k-points): 4 s on 4 vCPUs (Intel Xeon 6975P-C).", "Our DFT code, HSE06 single point with band energies (6 atoms, 144 k-points, bands at 3 k-points): 22 s on 16 vCPUs (Intel Xeon).", "Our DFT code, r²SCAN single point with band energies (6 atoms, 400 k-points, bands at 4 k-points): 8 s on 4 vCPUs (Intel Xeon).", "Our DFT code, r²SCAN DFPT Γ-point phonons, permittivity and Born charges with their ground state (6 atoms, 243 k-points, further k-points of its own for the field's response): 14 s on 16 vCPUs (AMD EPYC).", "pydefect, finite-size charge corrections, 27 runs: 2 to 3 s each on 4 vCPUs (AMD EPYC), summing to 58 s.", "Its runs, timed or not, include those on the perfect crystal, and the semilocal search for the defect's structures."]}}